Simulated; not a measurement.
{"formula": "Ag2IrCl2F4", "space_group": "P-1", "property": "a calculation that gave no result", "of": {"calculation": "magnetocrystalline anisotropy", "settings": {"functional": "r2SCAN", "self-consistent": false}}, "method": {"name": "magnetocrystalline anisotropy, for the crystal as relaxed in r²SCAN", "program": "dft"}, "notes": ["The remaining notes are on the crystal's structure and ground state.", "The magnetic orders were compared without spin–orbit coupling, which is strong on Ir, and can change which is lowest.", "r²SCAN can choose the wrong magnetic order, or give one to a crystal that really has none."], "caution": "The crystal's structure or ground state is in some doubt; see the notes after the results.", "structure": {"cell": {"a": 5.612, "b": 5.895, "c": 6.222, "alpha": 61.91, "beta": 89.61, "gamma": 64.43}, "sites": [["Ag", "2i", 0.2025, 0.5613, 0.6936], ["Ir", "1a", 0, 0, 0], ["Cl", "2i", 0.2379, 0.0374, 0.6871], ["F", "2i", 0.1265, 0.2193, 0.071], ["F", "2i", 0.3127, 0.6373, 0.2519]], "relaxed_in": "r²SCAN", "starting_structure": "a calculated one from the Alexandria database"}, "ground_state": {"method": "r²SCAN", "program": "dft", "energy_above_hull_meV_per_atom": 0, "magnetic_order": "antiferromagnetic", "kind_of_order_is_decided_in_this_method": false}, "notes_on_the_results": {"notes": ["The anisotropy is not settled, since second variation couldn't be solved, and self-consistent runs alone aren't made for an order of so low a symmetry. The finest k-mesh has 60 points, with a smearing of 0.05 eV.", "The remaining notes are on the crystal's structure and ground state.", "The crystal's relaxation began in space group C2/m with 9 atoms in the primitive cell, and didn't keep that symmetry.", "The magnetic order is undecided, since the lowest states are too close to rank with confidence.", "Without a U, the gap in r²SCAN of a compound with moments on an open d shell can be several times too narrow."]}, "run_times": {"this_calculation": ["r²SCAN single point with force-theorem magnetic anisotropy, stopped by an error (18 atoms, 60 k-points, spin-polarised): 50 s on 16 vCPUs (Intel Xeon).", "r²SCAN single point (18 atoms, 60 k-points, spin-polarised): 36 s on 16 vCPUs (Intel Xeon).", "pymatgen, Ewald sums of magnetic dipoles: 1 s on 4 vCPUs (AMD EPYC).", "Together these used 23 vCPU-minutes."]}}